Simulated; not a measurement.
{"formula": "Cs2Hg3I8·H2O", "space_group": "Cm", "property": "dielectric response", "method": {"name": "r²SCAN perturbation theory for the field, and r²SCAN+rVV10 finite displacements for the vibrations, at 0 K", "program": "dft"}, "notes": ["Harmonic stretches of bonds to H lie several per cent above the real ones.", "Any group that turns in the real crystal, and would add to the static permittivity, is held here in one orientation.", "The indices and the reflectance, at normal incidence, hold well below the gap and above the vibrations, and the polarisability is by Clausius and Mossotti's relation. A single permittivity is a mean over directions, and the single index and the reflectance follow from the mean electronic permittivity. The principal indices are listed lowest first, and the birefringence is their spread.", "Tensors have x along a and y in the plane of a and b, and a Born tensor is that of the atom at its site's listed position, with a row for each direction of the field. An element's sites are numbered in the structure's order.", "The listed frequencies are harmonic, at Γ and transverse, with each degenerate set given once. Stability away from Γ wasn't calculated.", "The static permittivity is for a cell that keeps its shape, so it leaves out any part from a piezoelectric strain.", "The values leave out spin–orbit coupling.", "The remaining notes are on the crystal's structure and ground state.", "The gap of a halide in r²SCAN+rVV10 is typically 25 to 35% too narrow, by our tests.", "With spin–orbit coupling a gap in r²SCAN+rVV10 is usually too narrow, so it needn't be nearer the real one than the gap without."], "caution": "Some of these results are doubtful; see the notes after them.", "values": {"static_permittivity": 9.12, "electronic_permittivity": 4.29, "ionic_permittivity": 4.83, "refractive_index": 2.07, "principal_refractive_indices": [2.043, 2.048, 2.121], "birefringence": 0.078, "reflectance_below_the_gap": 0.122, "electronic_polarisability_Å3_per_formula_unit": 72.9, "static_permittivity_tensor": [[9.31, 0, -0.33], [0, 11.6, 0], [-0.33, 0, 6.48]], "electronic_permittivity_tensor": [[4.29, 0, 0.15], [0, 4.2, 0], [0.15, 0, 4.39]], "born_charges_e": [{"site": "Cs", "mean": 1.33, "tensor": [[1.28, -0.03, -0.02], [0, 1.39, 0.01], [-0.06, -0.14, 1.31]]}, {"site": "Hg1", "mean": 2.29, "tensor": [[2.18, 0, 0.26], [0, 2.43, 0], [0.1, 0, 2.26]]}, {"site": "Hg2", "mean": 2.33, "tensor": [[2.37, 0.4, 0.06], [-0.45, 2.44, 0.08], [0.07, 0.13, 2.17]]}, {"site": "O", "mean": -1.03, "tensor": [[-1.12, 0, 0.12], [0, -1.07, 0], [0.11, 0, -0.9]]}, {"site": "H1", "mean": 0.48, "tensor": [[0.68, 0, -0.08], [0, 0.36, 0], [-0.05, 0, 0.39]]}, {"site": "H2", "mean": 0.49, "tensor": [[0.59, 0, -0.25], [0, 0.45, 0], [-0.14, 0, 0.43]]}, {"site": "I1", "mean": -1.07, "tensor": [[-0.86, 0, 0.06], [0, -0.66, 0], [0.03, 0, -1.67]]}, {"site": "I2", "mean": -1.11, "tensor": [[-1.34, 0, -0.37], [0, -0.98, 0], [-0.14, 0, -1.02]]}, {"site": "I3", "mean": -0.98, "tensor": [[-0.78, 0.01, -0.05], [-0.09, -0.75, -0.04], [-0.1, 0.08, -1.39]]}, {"site": "I4", "mean": -1.33, "tensor": [[-1.07, -0.14, 0.27], [-0.19, -2.03, -0.19], [0.25, -0.18, -0.87]]}, {"site": "I5", "mean": -1.37, "tensor": [[-1.86, -0.54, -0.13], [-0.55, -1.3, 0.23], [-0.11, 0.3, -0.96]]}], "infrared_active_frequencies_cm-1": [15, 21, 22, 22, 27, 27, 30, 32, 33, 34, 38, 38, 41, 44, 45, 49, 50, 51, 55, 58, 59, 60, 63, 64, 88, 91, 101, 104, 105, 107, 112, 119, 125, 127, 129, 146, 148, 151, 159, 313, 427, 473, 1612, 3632, 3720], "permittivity_that_each_adds": [0.23, 0.38, 0.08, 0.27, 0.18, 0.02, 0.56, 0.14, 0.0, 0.04, 0.01, 0.06, 0.02, 0.0, 0.02, 0.0, 0.04, 0.17, 0.13, 0.3, 0.35, 0.52, 0.09, 0.0, 0.26, 0.38, 0.05, 0.06, 0.01, 0.09, 0.01, 0.03, 0.01, 0.03, 0.01, 0.0, 0.08, 0.01, 0.07, 0.07, 0.02, 0.03, 0.0, 0.0, 0.0], "other_optical_frequencies_cm-1": [], "highest_polar_longitudinal_frequency_cm-1": 3722}, "structure": {"cell": {"a": 7.401, "b": 21.71, "c": 7.627, "beta": 107.65}, "sites": [["Cs", "4b", 0, 0.1235, 0], ["Hg", "2a", 0.2378, 0, 0.5642], ["Hg", "4b", 0.3556, 0.1955, 0.6394], ["O", "2a", 0.8173, 0, 0.8069], ["H", "2a", 0.6923, 0, 0.8232], ["H", "2a", 0.7929, 0, 0.6747], ["I", "2a", 0.3709, 0, 0.9392], ["I", "2a", 0.8806, 0, 0.3261], ["I", "4b", 0.0091, 0.3045, 1.0119], ["I", "4b", 0.4544, 0.0976, 0.444], ["I", "4b", 0.4495, 0.3103, 0.4946]], "relaxed_in": "r²SCAN+rVV10", "starting_structure": "a measured one from the Crystallography Open Database"}, "ground_state": {"method": "r²SCAN+rVV10", "program": "dft", "energy_above_hull_meV_per_atom": 0, "magnetic_order": "none"}, "notes_on_the_results": {"notes": ["Of the 4.83 that the ions add to the mean permittivity, 0.56 comes from the vibration at 30 cm⁻¹ (kinetic energy 38% I, 33% Cs and 29% Hg) and 0.52 from that at 60 cm⁻¹ (49% Cs and 47% I). The lowest vibration that adds 0.1 or more is at 15 cm⁻¹ (44% I, 31% Cs and 22% Hg), and adds 0.23. The polar vibrations' mean frequency, weighted by what each adds and taken over inverse squares, is 33 cm⁻¹.", "The lowest optical vibration's kinetic energy is 44% I, 31% Cs and 22% Hg, and the highest one's 93% H.", "The lowest frequency is too near zero to tell whether the crystal would distort, since for such a vibration a real one under 20 cm⁻¹ can't be told from an imaginary one."], "on_the_method": {"known_error": "In our tests against measurements, in r²SCAN, electronic permittivities of main-group and closed-shell compounds were typically 4% too high (65 crystals), and static ones under 20 were 4% off (85, mostly measured at room temperature), but no tested crystal was molecular or hydrogen-bonded."}}, "run_times": {"this_property": ["r²SCAN+rVV10 finite-difference Γ-point phonons with their ground state (16 atoms, 36 k-points): 9.2 min on 16 vCPUs (AMD EPYC).", "r²SCAN DFPT permittivity and Born charges with their ground state (16 atoms, 36 k-points, further k-points of its own for the field's response): 68 s on 16 vCPUs (AMD EPYC).", "Together these used 2.7 vCPU-hours."]}}